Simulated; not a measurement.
{"formula": "LiVHP2O7", "space_group": "P-1", "property": "band gap", "method": {"name": "HSE06, without phonons or spin–orbit coupling", "program": "dft", "known_error": "In our tests on seven magnetic oxides of Ti or V, HSE06's gap was 0.9 to 2.2 eV wider than the measured one."}, "notes": ["Excitations within a partly filled d shell can absorb light far below this gap.", "Coordinates of k are in the reciprocal axes of the conventional cell.", "The remaining notes are on the crystal's structure and ground state.", "r²SCAN+U can choose the wrong magnetic order, or give one to a crystal that really has none."], "structure": {"cell": {"a": 6.385, "b": 6.492, "c": 6.543, "alpha": 69.18, "beta": 86.96, "gamma": 82.57}, "sites": [["Li", "2i", 0.0984, 0.2821, 0.1546], ["V", "2i", 0.3495, 0.403, 0.7203], ["H", "2i", 0.1592, 0.8435, 0.5035], ["P", "2i", 0.1542, 0.7218, 0.2379], ["P", "2i", 0.3968, 0.8602, 0.8216], ["O", "2i", 0.021, 0.381, 0.8248], ["O", "2i", 0.072, 0.8805, 0.3649], ["O", "2i", 0.2429, 0.887, 0.0222], ["O", "2i", 0.2706, 0.7324, 0.7234], ["O", "2i", 0.3266, 0.5493, 0.3664], ["O", "2i", 0.4126, 0.0949, 0.678], ["O", "2i", 0.3999, 0.2737, 0.0703]], "relaxed_in": "r²SCAN+U (U = 1 eV on V)", "starting_structure": "a calculated one from the Materials Project"}, "values": {"band_gap_eV": 3.99, "gap_type": "indirect, but nearly direct", "valence_top_at": "zone-boundary point k = (0.5, 0, 0.5)", "conduction_bottom_at": "Γ", "least_direct_gap_eV": 4.0, "least_direct_gap_at": "Γ", "sizes_of_the_largest_moments_within_atomic_spheres_μB": {"V": 2.27}}, "ground_state": {"method": "r²SCAN+U", "program": "dft", "energy_above_hull_meV_per_atom": 49, "band_gap_eV": 3.03, "magnetic_order": "antiferromagnetic"}, "run_times": {"this_property": ["HSE06 single point with band energies (24 atoms, 3×3×3 k-mesh, bands at 8 k-points, spin-polarised): 72 s on 16 vCPUs (Intel Xeon)."]}}